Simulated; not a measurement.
{"title": "Selective deposition: binding and first reactions of Si(nPr)Cl₃ [trichloro(propyl)silane] on amorphous Al₂O₃ with 7.2 OH per nm²", "notation": "A star marks what is bound to the surface. nPr is propyl.", "series": [{"series": "Selective deposition: Si(nPr)Cl₃ [trichloro(propyl)silane] on each surface", "what_changes": "the surface"}, {"series": "Selective deposition: each inhibitor on amorphous Al₂O₃ with 7.2 OH per nm²", "what_changes": "the inhibitor"}], "method": {"slab": "The slab was cut from a glass that the learned potential PET-MAD-S 1.6 quenched from the melt, and that r²SCAN+rVV10 relaxed to zero stress. Its lower part is held, and carries three split water molecules. That potential placed the water, and annealed the slab, and r²SCAN+rVV10 then chose among several forms. For this record DFT relaxed all but the 52 held atoms of the slab's 111 (Al₃₆H₁₄O₆₁), in a periodic cell of 10.36 by 10.70 Å at 90° (1.11 nm²) that is 32.5 Å high.", "dft": "Plane-wave PAW DFT, with a cutoff of 540 eV (around which the plane waves fade out), the Γ point alone, Gaussian smearing of 0.01 eV and a dipole correction. Each gas is one molecule in a box, at the same cutoff. Structures were converged on r²SCAN+rVV10's own forces, to 0.03 eV/Å unless a doubt says otherwise, by our optimiser, in which a learned potential only chooses the next point. Each energy is then a single point with a search for lower electronic states, magnetic ones included. The values in HSE06-D3(BJ), optB88-vdW, rev-vdW-DF2 and ωB97M-V are such single points on r²SCAN+rVV10's structures, and not those methods' own minima or saddles.", "search_for_poses": "Poses of the whole molecule were proposed by the learned potential PET-MAD-S 1.6.0 and another learned potential, from 240 starts and by brief heating. DFT relaxed 7 of the lowest. The bound state is the lowest that stayed whole, of those and of the reactions' own starts, and a lower one may exist.", "search_for_reactions": "The sorts of reaction were chosen by rule, from the molecule's groups and the face's sites. Each was searched with the potential PET-MAD (PET-MAD-S 1.6, learned from r²SCAN without spin), with D3(BJ) added, from many docked starts at a few sites of each kind and from the lowest poses, by climbing from half-made bonds and by driving them. A second search with a learned potential proposed further paths. DFT followed the likeliest paths of the likeliest sorts, going by their tops and by how firmly their products are held. A product is its own path's, and a lower one may lie at another site. A saddle has a negative curvature in DFT, and was followed down on both sides. No barrier was searched for between the gas, the bound state and a path's own start, unless its outcome or doubts say so. A lower path, or another reaction altogether, may exist.", "warnings": "The optimiser's points go through the program's interface for dynamics, which can warn of a trajectory's energy whenever the search jumps to an unrelated structure. A real change of electronic state at a given structure shows against its single point, and is then listed as a doubt.", "states": "All of these are r²SCAN+rVV10's, unless a key names another method. An atom's number is its place in the cell, and a bonded neighbour is any atom within about 1.3 times the sum of the covalent radii, which at a saddle can be a mere contact. Energies count from the surface before the step, with any arriving gas far away. An imaginary wavenumber is from DFT's curvature along a direction that the optimiser's model gave, so its size is a lower limit. A slab's gap and edges are those of the whole thin slab at its k-points, surface states and underside included, so they aren't the material's own. Where a molecule has no bound empty level, its LUMO is a state of its box. The dipole is the whole cell's, and is positive where its positive end is on top. Lists of vibrations hold the other atoms still, and so can give a smaller imaginary one. Positions are those of the molecule and the atoms that hold it, with the vacuum along +z."}, "known_errors": ["This method's transition states missed our check against measurements: r²SCAN+rVV10 put 18 of 19, mostly of small molecules on silicon and metals, lower against the gas than experiments do, and was off by 0.38 eV on average (76% of their mean size, or 3.7 decades in a rate at 250 °C), and rev-vdW-DF2 by 0.30 eV (59%). A second check judged r²SCAN+rVV10's mean errors by pass marks that we fixed beforehand. Its measurements are mostly of small molecules, and its desorptions mostly of weakly bound ones, near 200 K. The 55 free-energy barriers to desorption from metals were 22% off, mostly too high, which passes, but is no better than guessing one value for all (rev-vdW-DF2 was 30% off, mostly too low, and misses). Without Au and Ag r²SCAN+rVV10's error is 32%, which would miss. The 31 on bare oxides and graphite were 18% off, which passes (rev-vdW-DF2 was 29% off, and misses). The 20 prefactors of desorption were 1.5 decades off, mostly too high, which only just passes, but is no better than guessing one value for all. The 16 free-energy barriers to a first reaction on metals were 26% off, mostly too low, which misses (rev-vdW-DF2 was 26% off, mostly too low, and misses). The 14 free-energy barriers to a layer's decomposition on metals were 51% off, mostly too high, which misses, and is no better than guessing one value for all (rev-vdW-DF2 was 50% off, and misses). The worst was four times too high, in a perfect layer that left its fragments no free site, and 3 more layers gave no value. The 10 chances that a precursor reacts at a collision were 4.2 decades off, too high in 8, which misses, and is no better than guessing one value for all (rev-vdW-DF2 was 4.0 decades off, too high in 8, and misses). About half of those references are our estimates from the dose that saturates a face, whereas the calculation is for its best site. The 12 chances that H₂ or CH₄ reacts at a collision with a metal were 1.6 decades off, too high in 12, which passes (rev-vdW-DF2 was 1.0 decades off, too high in 10, and passes). The 43 full layers' densities were 27% off, which misses. On metals the outcome was right for 42 of 43 molecules that react on heating, and 18 of 27 that leave whole, which misses. Another 5 of its slowest cases hadn't ended. No rate was checked for a precursor of Mo, Ru or Hf, on a native oxide, or for any precursor on a layer.", "In r²SCAN+rVV10, 39 bound states moved by 0.02 eV on average (1% of the binding), and by 0.2 eV at most. The tops of 34 fastest reactions moved by 0.11 eV (11% of the barrier): four were lower by 0.1 to 0.5 eV, and three were higher, the worst by 0.8 and 1.2 eV. Once a slower reaction's top fell by 0.5 eV, which made it the fastest. Both searches share their potentials and their rules for sites, so they can miss the same path.", "Outside the rates, energies are electronic ones, extrapolated to no smearing, with no zero-point, thermal or entropy terms and no spin–orbit coupling. They hold for this slab and coverage, and the slab's size wasn't varied for this case.", "The face is one ideal slab, without steps, defects or impurities other than any that its description names, and it carries one such molecule in each cell.", "These are calculated steps on ideal slabs, and no forecast of whether or where a film grows, even where the methods agree. A rule that we built on such steps called 22 of 50 published cases of selective deposition rightly (44%), where always saying “no selectivity” gets 25.", "The Al₂O₃ slab isn't in its lowest form. The values here count from the slab as it was prepared, unless they say otherwise."], "doubts": ["This is one patch of 1.1 nm² of one glass, whose sites differ from each other and from other patches'.", "Some of these results are doubtful; see the notes after them."], "binding": {"value": {"quantity": "adsorption energy, which is negative where it binds. With its sign turned it's the barrier to desorption, if none lies in the way of adsorption", "eV": {"r²SCAN+rVV10": -0.95, "HSE06-D3(BJ)": -1.08, "optB88-vdW": -0.93, "rev-vdW-DF2": -0.7, "ωB97M-V": -1.09}, "agreement": "The slab's 5 methods with dispersion agree on the sign, and span 0.39 eV, or 41% of r²SCAN+rVV10's value."}, "relaxed_poses_above_the_lowest_in_r²SCAN+rVV10_eV": "0.00 (it reacted), 0.00 (it reacted), 0.06 (it reacted), 0.30, 0.31, 0.34, 0.35. These are the relaxations' own energies, before any search for a lower magnetic state.", "held_by": "1 bond between its Si and the face's O and 3 hydrogen bonds between its Cl and the face's H", "shortest_distances_Å": {"its Si to the face's O": 1.73, "its Cl to the face's H": 2.21}, "its_most_stretched_bond": "Si–Cl, by 16%", "states": {"the surface alone": {"bonded_neighbours_Å": {"O106": "H107 0.96, Al75 1.71", "H107": "O106 0.96"}, "bader_charges_e": {"O106": -1.44, "H107": 0.57}, "gap_eV": {"r²SCAN+rVV10": 4.59, "HSE06-D3(BJ)": 5.68}, "band_edges_from_the_vacuum_eV": {"r²SCAN+rVV10": {"highest_filled": -6.72, "lowest_empty": -2.14}, "HSE06-D3(BJ)": {"highest_filled": -7.6, "lowest_empty": -1.92}}, "dipole_e_Å": -0.24}, "the free molecule": {"bonded_neighbours_Å": {"Si112": "C115 1.85, Cl123 2.04, Cl125 2.04, Cl124 2.04", "Cl123": "Si112 2.04"}, "bader_charges_e": {"Si112": 2.98, "Cl123": -0.78}, "homo_lumo_gap_eV": {"r²SCAN+rVV10": 7.27, "HSE06-D3(BJ)": 7.79}}, "the bound molecule": {"bonded_neighbours_Å": {"O106": "H107 0.98, Si112 1.73, Al75 1.90", "H107": "O106 0.98", "Si112": "O106 1.73, C115 1.87, Cl124 2.08, Cl123 2.21, Cl125 2.37", "Cl123": "Si112 2.21"}, "bader_charges_e": {"O106": -1.51, "H107": 0.63, "Si112": 2.98, "Cl123": -0.78, "sum over the atoms from the gas": 0.02}, "gap_eV": {"r²SCAN+rVV10": 4.54, "HSE06-D3(BJ)": 5.64}, "dipole_e_Å": -0.46}}, "vibrations": {"method": "r²SCAN+rVV10, harmonic, with imaginary wavenumbers written as negative", "moving_atoms": "C3H9Cl3O3Si", "zero_point_energy_less_the_reactants_eV": 0.09, "wavenumbers_per_cm": [3559, 3501, 3101, 3096, 3088, 3036, 3021, 3015, 2976, 1499, 1490, 1486, 1441, 1398, 1357, 1337, 1240, 1220, 1217, 1076, 1045, 1032, 1022, 899, 836, 818, 796, 747, 698, 637, 576, 553, 527, 513, 471, 454, 384, 357, 347, 322, 289, 260, 253, 221, 213, 205, 189, 158, 124, 118, 103, 88, 67, 51, 42, 34, 27]}, "positions_Å": "Al75 -1.23 2.50 15.56; O106 -0.43 2.64 17.28; H107 -1.05 3.15 17.83; Si112 0.96 2.50 18.30; C113 0.82 -1.47 19.68; C114 0.42 -0.18 18.97; C115 1.37 0.98 19.29; H116 0.81 -1.34 20.77; H117 1.83 -1.76 19.38; H118 0.14 -2.29 19.44; H119 0.44 -0.35 17.89; H120 -0.60 0.10 19.25; H121 2.39 0.68 19.06; H122 1.31 1.23 20.36; Cl123 -0.25 3.50 19.85; Cl124 2.32 4.06 18.10; Cl125 1.94 1.41 16.43"}, "reactions": [{"sort": "exchange of its Cl with the face's O–H", "equation": "O–H* + Si(nPr)Cl₃ → O–Si(nPr)Cl₂* + HCl", "reacting_bonds": {"where_the_path's_search_began": "at an OH bonded to one Al, with that group's own hydrogen", "bonds_to_form": ["H107–Cl123", "Si112–O106"], "bonds_to_break": ["O106–H107", "Si112–Cl123"]}, "outcome": "One saddle was found on the path.", "doubts": ["Some of these results are doubtful; see the notes after them."], "values": [{"quantity": "barrier, from the bound molecule to the highest later saddle", "eV": {"r²SCAN+rVV10": 0.18, "HSE06-D3(BJ)": 0.18, "optB88-vdW": 0.16, "rev-vdW-DF2": 0.14, "ωB97M-V": 0.26}, "agreement": "The slab's 5 methods with dispersion span 0.12 eV, or 67% of r²SCAN+rVV10's value."}, {"quantity": "energy of the highest later saddle, from the reactants apart", "eV": {"r²SCAN+rVV10": -0.78, "HSE06-D3(BJ)": -0.9, "optB88-vdW": -0.78, "rev-vdW-DF2": -0.57, "ωB97M-V": -0.82}, "agreement": "The slab's 5 methods with dispersion agree on the sign, and span 0.33 eV, or 42% of r²SCAN+rVV10's value."}, {"quantity": "energy of an earlier saddle, which the molecule crosses as it binds, from the reactants apart", "eV": {"r²SCAN+rVV10": -0.55, "HSE06-D3(BJ)": -0.66, "optB88-vdW": -0.67, "rev-vdW-DF2": -0.44, "ωB97M-V": -0.64}, "agreement": "The slab's 5 methods with dispersion agree on the sign, and span 0.23 eV, or 42% of r²SCAN+rVV10's value."}, {"quantity": "reaction energy with all the products on the surface, from the reactants apart", "eV": {"r²SCAN+rVV10": -1.51, "HSE06-D3(BJ)": -1.63, "optB88-vdW": -1.56, "rev-vdW-DF2": -1.31, "ωB97M-V": -1.53}, "agreement": "The slab's 5 methods with dispersion agree on the sign, and span 0.32 eV, or 21% of r²SCAN+rVV10's value."}, {"quantity": "reaction energy with the by-product in the gas, from the reactants apart", "eV": {"r²SCAN+rVV10": -1.03, "HSE06-D3(BJ)": -1.14, "optB88-vdW": -1.07, "rev-vdW-DF2": -0.87, "ωB97M-V": -1.11}, "agreement": "The slab's 5 methods with dispersion agree on the sign, and span 0.27 eV, or 26% of r²SCAN+rVV10's value."}, {"quantity": "desorption energy of the by-product, which includes the surface's relaxation afterwards, with no barrier searched for", "eV": {"r²SCAN+rVV10": 0.49, "HSE06-D3(BJ)": 0.49, "optB88-vdW": 0.49, "rev-vdW-DF2": 0.45, "ωB97M-V": 0.41}, "agreement": "The slab's 5 methods with dispersion agree on the sign, and span 0.08 eV, or 16% of r²SCAN+rVV10's value."}], "states": [{"state": "the path's start", "is": "a minimum", "energy_eV": -0.95, "lengths_Å": {"H107–Cl123": 2.21, "Si112–O106": 1.73, "O106–H107": 0.98, "Si112–Cl123": 2.21}, "bonded_neighbours_Å": {"O106": "H107 0.98, Si112 1.73, Al75 1.90", "H107": "O106 0.98", "Si112": "O106 1.73, C115 1.87, Cl124 2.08, Cl123 2.21, Cl125 2.37", "Cl123": "Si112 2.21"}, "bader_charges_e": {"O106": -1.51, "H107": 0.63, "Si112": 2.98, "Cl123": -0.78, "sum over the atoms from the gas": 0.02}, "gap_eV": {"r²SCAN+rVV10": 4.54, "HSE06-D3(BJ)": 5.64}, "dipole_e_Å": -0.46, "other_bonds_since_the_reactants": "O69–H108 formed, and O79–H108 parted"}, {"state": "the saddle", "is": "a saddle", "energy_eV": -0.78, "lengths_Å": {"H107–Cl123": 1.78, "Si112–O106": 1.69, "O106–H107": 1.05, "Si112–Cl123": 2.65}, "angles_deg": {"O106–H107–Cl123": 139, "Si112–Cl123–H107": 52, "H107–O106–Si112": 97, "Cl123–Si112–O106": 72}, "imaginary_wavenumber_per_cm": 138, "bonded_neighbours_Å": {"O106": "H107 1.05, Si112 1.69, Al75 1.84", "H107": "O106 1.05", "Si112": "O106 1.69, C115 1.85, Cl124 2.05, Cl125 2.16, Cl123 2.65", "Cl123": "Si112 2.65"}, "bader_charges_e": {"O106": -1.57, "H107": 0.61, "Si112": 2.99, "Cl123": -0.72}, "gap_eV": {"r²SCAN+rVV10": 3.96, "HSE06-D3(BJ)": 4.79}, "dipole_e_Å": -0.74, "other_bonds_since_the_reactants": "O69–H108 formed, and O79–H108 parted"}, {"state": "the path's end", "is": "a minimum", "energy_eV": -1.51, "lengths_Å": {"H107–Cl123": 1.34, "Si112–O106": 1.6, "O106–H107": 1.64, "Si112–Cl123": 3.97}, "bonded_neighbours_Å": {"O106": "Si112 1.60, Al75 1.78", "H107": "Cl123 1.34", "Si112": "O106 1.60, C115 1.85, Cl124 2.05, Cl125 2.08", "Cl123": "H107 1.34"}, "bader_charges_e": {"O106": -1.64, "H107": 0.41, "Si112": 3.07, "Cl123": -0.47}, "gap_eV": {"r²SCAN+rVV10": 4.63, "HSE06-D3(BJ)": 5.72}, "dipole_e_Å": -0.32, "other_bonds_since_the_reactants": "O69–H108 formed, and O79–H108 parted"}, {"state": "the surface after the step", "is": "a minimum", "lengths_Å": {"Si112–O106": 1.57}, "bonded_neighbours_Å": {"O106": "Si112 1.57, Al75 1.74", "Si112": "O106 1.57, C115 1.85, Cl124 2.07, Cl125 2.09"}, "bader_charges_e": {"O106": -1.68, "Si112": 3.08}, "gap_eV": {"r²SCAN+rVV10": 4.61, "HSE06-D3(BJ)": 5.69}, "band_edges_from_the_vacuum_eV": {"r²SCAN+rVV10": {"highest_filled": -6.64, "lowest_empty": -2.02}, "HSE06-D3(BJ)": {"highest_filled": -7.51, "lowest_empty": -1.82}}, "dipole_e_Å": -0.19, "other_bonds_since_the_reactants": "O69–H108 formed, and O79–H108 parted"}, {"state": "the leaving gas", "is": "a molecule of HCl", "lengths_Å": {"H107–Cl123": 1.28}, "bonded_neighbours_Å": {"H107": "Cl123 1.28", "Cl123": "H107 1.28"}, "bader_charges_e": {"H107": 0.29, "Cl123": -0.29}, "homo_lumo_gap_eV": {"r²SCAN+rVV10": 7.77, "HSE06-D3(BJ)": 8.29}}], "vibrations_at_its_top": {"method": "r²SCAN+rVV10, harmonic, with imaginary wavenumbers written as negative", "moving_atoms": "C3H9Cl3O3Si", "zero_point_energy_less_the_reactants_eV": 0.03, "wavenumbers_per_cm": [3109, 3102, 3098, 3093, 3027, 3023, 3015, 2977, 2391, 1500, 1490, 1486, 1433, 1402, 1349, 1333, 1275, 1242, 1230, 1218, 1076, 1044, 1026, 903, 831, 823, 797, 790, 756, 740, 719, 668, 577, 513, 488, 463, 400, 378, 360, 293, 290, 252, 240, 232, 203, 186, 166, 142, 112, 102, 81, 64, 44, 37, 32, 14, -126]}, "positions_Å": {"the saddle": "Al75 9.15 2.50 15.64; O106 10.01 2.61 17.26; H107 9.51 3.15 18.00; Si112 11.45 2.37 18.13; C113 10.67 -1.01 20.49; C114 10.55 0.01 19.37; C115 11.59 1.13 19.50; H116 10.51 -0.54 21.46; H117 11.66 -1.47 20.50; H118 9.93 -1.81 20.39; H119 10.70 -0.48 18.40; H120 9.55 0.45 19.37; H121 12.60 0.71 19.44; H122 11.48 1.65 20.46; Cl123 9.75 3.70 19.68; Cl124 12.71 3.98 18.12; Cl125 12.35 1.18 16.56", "the surface after the step": "Al75 9.20 2.52 15.74; O106 10.06 2.56 17.26; Si112 11.45 2.36 17.99; C113 10.44 -0.54 20.85; C114 10.53 0.19 19.52; C115 11.31 1.51 19.62; H116 9.95 0.08 21.60; H117 11.43 -0.79 21.23; H118 9.87 -1.47 20.76; H119 11.02 -0.46 18.78; H120 9.53 0.40 19.14; H121 12.31 1.33 20.02; H122 10.81 2.19 20.32; Cl124 12.44 4.16 18.22; Cl125 12.67 1.17 16.78"}, "notes_on_the_results": {"doubts": ["Its path starts from a form in which the molecule has made a five-fold adduct. The one way there that DFT traced has a saddle above the rest of its path, at about -0.55 eV in r²SCAN+rVV10. The bound molecule lies behind that too, so it counts in the rate from the gas, but not in the barrier from there. Another way might be lower.", "By the path's start, O79–H108 parted too. The energies include that."]}}, {"sort": "a reaction in which its Si–Cl bond parts", "equation": "Si(nPr)Cl₃ → SiC₃H₇Cl₂* + Cl*", "reacting_bonds": {"where_the_path's_search_began": "as in a pose that reacted while it was relaxed", "bonds_to_form": ["Si112–O109"], "bonds_to_break": ["Si112–Cl123"]}, "outcome": "Two saddles were found on the path. The product has a lower form, which a learned potential found and DFT relaxed, and the way to it wasn't calculated. The reaction energy is that form's.", "doubts": ["Some of these results are doubtful; see the notes after them."], "values": [{"quantity": "barrier, from the bound molecule to the highest saddle", "eV": {"r²SCAN+rVV10": 0.55, "HSE06-D3(BJ)": 0.59, "optB88-vdW": 0.4, "rev-vdW-DF2": 0.4, "ωB97M-V": 0.63}, "agreement": "The slab's 5 methods with dispersion span 0.23 eV, or 42% of r²SCAN+rVV10's value."}, {"quantity": "energy of the highest saddle, from the reactants apart", "eV": {"r²SCAN+rVV10": -0.4, "HSE06-D3(BJ)": -0.5, "optB88-vdW": -0.53, "rev-vdW-DF2": -0.31, "ωB97M-V": -0.45}, "agreement": "The slab's 5 methods with dispersion agree on the sign, and span 0.22 eV, or 55% of r²SCAN+rVV10's value."}, {"quantity": "reaction energy with all the products on the surface, from the reactants apart", "eV": {"r²SCAN+rVV10": -1.58, "HSE06-D3(BJ)": -1.67, "optB88-vdW": -1.67, "rev-vdW-DF2": -1.4, "ωB97M-V": -1.61}, "agreement": "The slab's 5 methods with dispersion agree on the sign, and span 0.27 eV, or 17% of r²SCAN+rVV10's value."}], "notes": ["Where two minima follow each other on the path, the saddle between them wasn't located. They can differ in conformation or in bonding."], "states": [{"state": "saddle 1", "is": "a saddle", "energy_eV": -0.4, "lengths_Å": {"Si112–O109": 2.58, "Si112–Cl123": 2.07}, "angles_deg": {"Cl123–Si112–O109": 79}, "imaginary_wavenumber_per_cm": 48, "bonded_neighbours_Å": {"O109": "H110 0.96, Al73 1.81", "Si112": "C115 1.86, Cl123 2.07, Cl125 2.08, Cl124 2.08", "Cl123": "Si112 2.07"}, "bader_charges_e": {"O109": -1.38, "Si112": 2.93, "Cl123": -0.77, "sum over the atoms from the gas": -0.01}, "gap_eV": {"r²SCAN+rVV10": 4.49, "HSE06-D3(BJ)": 5.59}, "dipole_e_Å": -0.39}, {"state": "the settled product", "bonded_neighbours_Å": {"O109": "H110 1.02, Si112 1.67, Al73 1.99", "Si112": "O109 1.67, C115 1.84, Cl124 2.04, Cl125 2.05", "Cl123": "none"}, "bader_charges_e": {"O109": -1.55, "Si112": 3.06, "Cl123": -0.74}, "gap_eV": {"r²SCAN+rVV10": 4.3, "HSE06-D3(BJ)": 5.4}, "dipole_e_Å": -0.52}], "notes_on_the_results": {"doubts": ["By the path's end, O74–Al83 parted too. The energies include that."]}}, {"sort": "scission of its Si–Cl bond", "equation": "Si(nPr)Cl₃ → Si(nPr)Cl₂* + Cl*", "reacting_bonds": {"where_the_path's_search_began": "with the molecule's Si brought to an OH bonded to one Al, and its Cl to an Al atom bonded to four O, across the bond between those", "bonds_to_form": ["Si112–O103", "Cl123–Al84"], "bonds_to_break": ["Si112–Cl123"], "bonds_free_to_break_or_stay": ["O103–Al84"]}, "outcome": "One saddle was found on the path.", "values": [{"quantity": "barrier, from the bound molecule to the highest saddle", "eV": {"r²SCAN+rVV10": 0.92, "HSE06-D3(BJ)": 0.94, "optB88-vdW": 0.85, "rev-vdW-DF2": 0.79, "ωB97M-V": 1.03}, "agreement": "The slab's 5 methods with dispersion span 0.24 eV, or 26% of r²SCAN+rVV10's value."}, {"quantity": "energy of the highest saddle, from the reactants apart", "eV": {"r²SCAN+rVV10": -0.04, "HSE06-D3(BJ)": -0.14, "optB88-vdW": -0.08, "rev-vdW-DF2": 0.09, "ωB97M-V": -0.05}, "agreement": "The slab's 5 methods with dispersion disagree on the sign, and span 0.23 eV, about a value near zero."}, {"quantity": "reaction energy with all the products on the surface, from the reactants apart", "eV": {"r²SCAN+rVV10": -0.48, "HSE06-D3(BJ)": -0.54, "optB88-vdW": -0.45, "rev-vdW-DF2": -0.25, "ωB97M-V": -0.52}, "agreement": "The slab's 5 methods with dispersion agree on the sign, and span 0.29 eV, or 60% of r²SCAN+rVV10's value."}], "states": [{"state": "the saddle", "is": "a saddle", "energy_eV": -0.04, "lengths_Å": {"Si112–O103": 1.99, "Cl123–Al84": 3.0, "Si112–Cl123": 2.14, "O103–Al84": 1.79}, "angles_deg": {"Cl123–Si112–O103": 81, "Al84–O103–Si112": 130, "Si112–Cl123–Al84": 82, "O103–Al84–Cl123": 62}, "imaginary_wavenumber_per_cm": 25, "bonded_neighbours_Å": {"Al84": "O77 1.77, O87 1.78, O103 1.79, O100 1.80", "O103": "H104 0.97, Al84 1.79, Si112 1.99", "Si112": "C115 1.86, O103 1.99, Cl125 2.13, Cl123 2.14, Cl124 2.15", "Cl123": "Si112 2.14"}, "bader_charges_e": {"Al84": 2.59, "O103": -1.46, "Si112": 2.96, "Cl123": -0.78, "sum over the atoms from the gas": 0.01}, "gap_eV": {"r²SCAN+rVV10": 4.4, "HSE06-D3(BJ)": 5.26}, "dipole_e_Å": -0.81}, {"state": "the path's end", "is": "a minimum", "energy_eV": -0.48, "lengths_Å": {"Si112–O103": 1.71, "Cl123–Al84": 2.36, "Si112–Cl123": 3.06, "O103–Al84": 1.89}, "bonded_neighbours_Å": {"Al84": "O87 1.79, O100 1.81, O77 1.86, O103 1.89, Cl123 2.36", "O103": "H104 0.97, Si112 1.71, Al84 1.89", "Si112": "O103 1.71, C115 1.85, Cl125 2.04, Cl124 2.07", "Cl123": "Al84 2.36"}, "bader_charges_e": {"Al84": 2.58, "O103": -1.52, "Si112": 3.03, "Cl123": -0.82, "sum over the atoms from the gas": 0.03}, "gap_eV": {"r²SCAN+rVV10": 4.38, "HSE06-D3(BJ)": 5.45}, "dipole_e_Å": -0.36}]}], "rates": {"about": "Rates are by transition-state theory, from each named method's energies on r²SCAN+rVV10's structures, with a value for each temperature. The spread is the range of the methods' logarithms. rev-vdW-DF2 and optB88-vdW are close kin, so their agreement shows little. Gases are ideal, with their translation, rigid rotation, symmetry number and spin. Calculated vibrations are r²SCAN+rVV10's harmonic ones, of the whole molecule and of the surface's light atoms that it engages. A small imaginary one counts as real, and any under 50 cm⁻¹ is raised to that. Estimated vibrations come from a rule of ours, which turns a gas's rigid motions into soft vibrations and is fitted to calculated ones, so their prefactors are only typical ones. On 919 calculated states, most of them outside that fit, it misses the free energy's thermal part by 12% on average (about 13-fold in a rate at 280 °C), and by far more with bulky ligands, so it's shifted to match a like calculated state where there is one. Every site is taken to cover 0.2 nm², to match the calculated one, to ignore its neighbours and to trap each molecule that strikes it while it's empty. Desorption follows from that by detailed balance. Where an earlier saddle lies between the gas and the bound molecule, desorption has to cross that too. “At once” marks a constant over kT/h, about 10¹³ s⁻¹, where this theory fails and no spread is given. A reaction's rate is how fast an unreacted site is converted for good, if that were its only reaction. A product can fall back until its by-product leaves, or until a further step uses it up, which is assumed to take a second. Only the time that a site spends unreacted is counted, so a rate can exceed that step's. The rate includes the wait for a molecule, so it can't exceed the collisions, and methods that all reach that limit may still differ on the barrier. Tunnelling, other conformers and a weakly bound molecule's free gliding are left out, so the spread isn't the whole error. These are single steps on an ideal face, and not rates of growth.", "celsius": [150, 250, 350, 450], "gas_pressure_Pa": 10, "log10_collisions_with_a_site_per_second": [4.3, 4.2, 4.2, 4.2], "the_whole_molecule": {"vibrations": "calculated", "entropy_of_adsorption_J_per_mol_K_at_250_C_and_1_bar": -203, "desorption": {"log10_prefactor_per_second_at_250_C": 12.6, "arrhenius_activation_energy_eV_at_250_C": {"r²SCAN+rVV10": 0.36, "rev-vdW-DF2": 0.22, "ωB97M-V": 0.44}, "log10_rate_constant_per_second": {"r²SCAN+rVV10": [8.2, 9.1, 9.7, 10.1], "rev-vdW-DF2": [10.0, 10.5, 10.8, 11.0], "optB88-vdW": [9.3, 10.4, 10.8, 11.0], "HSE06-D3(BJ)": [7.5, 8.9, 9.5, 9.9], "ωB97M-V": [7.4, 8.7, 9.3, 9.8], "spread": [2.6, 1.8, 1.5, 1.2]}}, "log10_share_of_sites_taken_if_it_did_not_react": {"r²SCAN+rVV10": [-4.9, -6.7, -8.0, -8.9], "rev-vdW-DF2": [-7.8, -9.2, -10.0, -10.6], "optB88-vdW": [-5.1, -7.0, -8.2, -9.0], "HSE06-D3(BJ)": [-3.3, -5.5, -6.9, -8.0], "ωB97M-V": [-3.3, -5.5, -6.9, -8.0], "spread": [4.5, 3.7, 3.1, 2.6]}}, "reactions": [{"equation": "O–H* + Si(nPr)Cl₃ → O–Si(nPr)Cl₂* + HCl", "vibrations": "calculated", "over_its_transition_state_from_the_bound_molecule": {"log10_prefactor_per_second_at_250_C": 12.5, "arrhenius_activation_energy_eV_at_250_C": {"r²SCAN+rVV10": 0.11, "rev-vdW-DF2": 0.07, "optB88-vdW": 0.09, "HSE06-D3(BJ)": 0.11, "ωB97M-V": 0.2}, "log10_rate_constant_per_second": {"r²SCAN+rVV10": [11.2, 11.4, 11.6, 11.7], "rev-vdW-DF2": [11.7, 11.8, 11.9, 12.0], "optB88-vdW": [11.4, 11.6, 11.8, 11.9], "HSE06-D3(BJ)": [11.1, 11.4, 11.6, 11.7], "ωB97M-V": [10.1, 10.6, 10.9, 11.1], "spread": [1.6, 1.2, 1.0, 0.9]}}, "log10_reverse_rate_constant_per_second": {"r²SCAN+rVV10": [2.5, 4.3, 5.5, 6.4], "rev-vdW-DF2": [2.4, 4.2, 5.5, 6.3], "optB88-vdW": [2.0, 3.9, 5.2, 6.1], "HSE06-D3(BJ)": [2.6, 4.4, 5.6, 6.5], "ωB97M-V": [2.9, 4.6, 5.8, 6.6], "spread": [0.9, 0.7, 0.6, 0.5]}, "desorption_of_its_by_product": {"log10_prefactor_per_second_at_250_C": 15.2, "arrhenius_activation_energy_eV_at_250_C": {"r²SCAN+rVV10": 0.42, "rev-vdW-DF2": 0.38, "optB88-vdW": 0.42, "HSE06-D3(BJ)": 0.42, "ωB97M-V": 0.34}, "log10_rate_constant_per_second": {"r²SCAN+rVV10": [10.2, 11.2, 11.8, 12.3], "rev-vdW-DF2": [10.7, 11.6, 12.1, 12.5], "optB88-vdW": [10.2, 11.1, 11.8, 12.2], "HSE06-D3(BJ)": [10.1, 11.1, 11.8, 12.2], "ωB97M-V": [11.1, 11.9, 12.4, 12.8], "spread": [1.0, 0.8, 0.6, 0.6]}}, "log10_chance_that_a_colliding_molecule_reacts_before_it_leaves": {"r²SCAN+rVV10": [-0.9, -1.9, -2.5, -3.0], "rev-vdW-DF2": [-2.2, -3.0, -3.5, -3.8], "optB88-vdW": [-0.1, -0.8, -1.6, -2.2], "HSE06-D3(BJ)": [-0.1, -0.9, -1.6, -2.2], "ωB97M-V": [-0.2, -1.0, -1.8, -2.4], "spread": [2.1, 2.2, 1.9, 1.6]}, "log10_rate_per_site_per_second_if_it_were_the_only_reaction": {"r²SCAN+rVV10": [3.4, 2.4, 1.7, 1.2], "rev-vdW-DF2": [2.1, 1.3, 0.7, 0.4], "optB88-vdW": [4.2, 3.4, 2.6, 2.0], "HSE06-D3(BJ)": [4.2, 3.4, 2.6, 1.9], "ωB97M-V": [4.1, 3.2, 2.4, 1.8], "spread": [2.1, 2.1, 1.9, 1.6]}}, {"equation": "Si(nPr)Cl₃ → SiC₃H₇Cl₂* + Cl*", "note": "By r²SCAN+rVV10 at 250 °C its product mostly falls back, so its rate rests on the assumed further step, and would be higher if that is quicker.", "vibrations": "calculated and estimated", "over_its_transition_state_from_the_bound_molecule": {"log10_prefactor_per_second_at_250_C": 12.5, "log10_rate_constant_per_second": {"r²SCAN+rVV10": [6.7, 7.8, 8.6, 9.1], "rev-vdW-DF2": [8.5, 9.3, 9.8, 10.2], "optB88-vdW": [8.5, 9.3, 9.8, 10.2], "HSE06-D3(BJ)": [6.3, 7.5, 8.3, 8.9], "ωB97M-V": [5.7, 7.0, 7.9, 8.5], "spread": [2.8, 2.3, 1.9, 1.7]}}, "log10_rate_per_site_per_second_if_it_were_the_only_reaction": {"r²SCAN+rVV10": [1.8, -0.2, -2.6, -4.3], "rev-vdW-DF2": [0.6, -1.9, -4.0, -5.6], "optB88-vdW": [3.3, 0.7, -1.8, -3.7], "HSE06-D3(BJ)": [2.9, 0.6, -1.9, -3.7], "ωB97M-V": [2.4, 0.1, -2.3, -4.1], "spread": [2.7, 2.6, 2.2, 1.9]}}, {"equation": "Si(nPr)Cl₃ → Si(nPr)Cl₂* + Cl*", "note": "By r²SCAN+rVV10 at 150 °C its product mostly falls back, so its rate rests on the assumed further step, and would be higher if that is quicker.", "vibrations": "calculated and estimated", "over_its_transition_state_from_the_bound_molecule": {"log10_prefactor_per_second_at_250_C": 12.5, "log10_rate_constant_per_second": {"r²SCAN+rVV10": [2.4, 4.3, 5.6, 6.6], "rev-vdW-DF2": [3.8, 5.5, 6.6, 7.4], "optB88-vdW": [3.2, 5.0, 6.2, 7.0], "HSE06-D3(BJ)": [2.1, 4.1, 5.4, 6.4], "ωB97M-V": [1.0, 3.2, 4.7, 5.8], "spread": [2.8, 2.3, 1.9, 1.6]}}, "log10_rate_per_site_per_second_if_it_were_the_only_reaction": {"r²SCAN+rVV10": [-9.2, -10.4, -11.1, -11.7], "rev-vdW-DF2": [-11.9, -12.5, -13.0, -13.3], "optB88-vdW": [-9.6, -10.7, -11.4, -11.9], "HSE06-D3(BJ)": [-8.5, -9.8, -10.6, -11.3], "ωB97M-V": [-8.8, -10.0, -10.8, -11.4], "spread": [3.4, 2.7, 2.4, 2.0]}}]}, "notes_on_the_results": {"doubts": ["One of the face's protons moved to, or well towards, another atom under the bound molecule. The binding includes that, and no barrier to it was searched for."]}, "run_times": ["placing of the adsorbate's starts, by geometry alone: 4 s on 4 vCPUs (AMD EPYC).", "relaxations with a learned potential, and not DFT, 2 runs (125 atoms): 2 to 39 s each on one shared H100.", "anneals by molecular dynamics, and relaxations with a learned potential, and not DFT, 5 runs (123 to 125 atoms): 33 to 68 s each on one shared H100.", "search for poses with the learned potential PET-MAD-S 1.6.0 and D3 (125 atoms): 1,660 s on 16 vCPUs (AMD EPYC).", "r²SCAN+rVV10 relaxation, with the learned potential PET-MAD choosing the steps, 18 runs (111 to 125 atoms): 35 to 512 s each on 16 vCPUs (AMD EPYC, Intel Xeon).", "r²SCAN+rVV10 single point, with a search for lower electronic states, 31 runs (111 to 125 atoms): 40 to 224 s each on 16 vCPUs (AMD EPYC, Intel Xeon).", "r²SCAN+rVV10 relaxation of a molecule in the DFT code, with the learned potential PET-MAD choosing the steps, 3 runs (2 to 14 atoms): 23 to 41 s each on 8 vCPUs (AMD EPYC, Intel Xeon).", "r²SCAN+rVV10 single point of a molecule in the DFT code, with a search for lower electronic states, 3 runs (2 to 14 atoms): 20 to 88 s each on 8 vCPUs (AMD EPYC, Intel Xeon).", "search for the step's paths with the learned potential PET-MAD and D3(BJ), 2 runs (125 atoms): 9,821 to 12,987 s each on 16 vCPUs (AMD EPYC).", "first guesses at the step's saddles with the learned potential PET-MAD and D3(BJ), 2 runs (125 atoms): 524 to 679 s each on 16 vCPUs (AMD EPYC).", "searches for saddles and their ends with a learned potential, and not DFT, 6 runs (125 atoms): 43 to 664 s each on one shared H100.", "turning groups about their bonds, with no energies, 2 runs: 2 s each on 4 vCPUs (AMD EPYC).", "checks of the proposed structures with the learned potential PET-MAD and D3(BJ), 2 runs (125 atoms): 2,332 to 2,800 s each on 8 vCPUs (AMD EPYC).", "r²SCAN+rVV10 search for saddles and their ends in the DFT code, with the learned potential PET-MAD choosing the steps, 4 runs (125 atoms): 709 to 3,292 s each on 16 vCPUs (AMD EPYC).", "r²SCAN+rVV10 search for saddles and their ends in the DFT code, with the learned potential PET-MAD choosing the steps, 4 runs (125 atoms): 86 to 783 s each on one H200.", "rev-vdW-DF2 single point of a molecule in the DFT code, with a search for lower electronic states, 3 runs (2 to 14 atoms): 21 to 65 s each on 8 vCPUs (AMD EPYC, Intel Xeon).", "optB88-vdW single point of a molecule in the DFT code, with a search for lower electronic states, 3 runs (2 to 14 atoms): 20 to 40 s each on 8 vCPUs (AMD EPYC, Intel Xeon).", "HSE06-D3(BJ) single point of a molecule in the DFT code, with a search for lower electronic states, 3 runs (2 to 14 atoms): 19 to 59 s each on 8 vCPUs (AMD EPYC, Intel Xeon).", "ωB97M-V single point of a molecule in the DFT code, with a search for lower electronic states, 3 runs (2 to 14 atoms): 45 to 204 s each on 8 vCPUs (AMD EPYC, Intel Xeon).", "rev-vdW-DF2 single point, with a search for lower electronic states, 3 runs (111 to 125 atoms): 29 to 97 s each on 16 vCPUs (AMD EPYC, Intel Xeon).", "optB88-vdW single point, with a search for lower electronic states, 3 runs (111 to 125 atoms): 49 to 73 s each on 16 vCPUs (AMD EPYC, Intel Xeon).", "HSE06-D3(BJ) single point, with a search for lower electronic states, 2 runs (111 to 125 atoms): 14 to 15 s each on one H200.", "ωB97M-V single point, with a search for lower electronic states, 2 runs (111 to 125 atoms): 27 to 35 s each on one H200.", "rev-vdW-DF2 single points on 6 structures in the DFT code, with a search for lower electronic states (125 atoms): 310 s on 16 vCPUs (AMD EPYC).", "optB88-vdW single points on 6 structures in the DFT code, with a search for lower electronic states (125 atoms): 383 s on 16 vCPUs (AMD EPYC).", "HSE06-D3(BJ) single points on 6 structures in the DFT code, with a search for lower electronic states (125 atoms): 90 s on one H200.", "ωB97M-V single points on 6 structures in the DFT code, with a search for lower electronic states (125 atoms): 176 s on one H200.", "rev-vdW-DF2 single points on 3 structures in the DFT code, with a search for lower electronic states (125 atoms): 186 s on 16 vCPUs (AMD EPYC).", "optB88-vdW single points on 3 structures in the DFT code, with a search for lower electronic states (125 atoms): 150 s on 16 vCPUs (AMD EPYC).", "HSE06-D3(BJ) single points on 3 structures in the DFT code, with a search for lower electronic states (125 atoms): 44 s on one H200.", "ωB97M-V single points on 3 structures in the DFT code, with a search for lower electronic states (125 atoms): 86 s on one H200.", "rev-vdW-DF2 single points on 4 structures in the DFT code, with a search for lower electronic states (125 atoms): 213 s on 16 vCPUs (AMD EPYC).", "optB88-vdW single points on 4 structures in the DFT code, with a search for lower electronic states (125 atoms): 240 s on 16 vCPUs (AMD EPYC).", "HSE06-D3(BJ) single points on 4 structures in the DFT code, with a search for lower electronic states (125 atoms): 63 s on one H200.", "ωB97M-V single points on 4 structures in the DFT code, with a search for lower electronic states (125 atoms): 103 s on one H200.", "rev-vdW-DF2 single points on 5 structures in the DFT code, with a search for lower electronic states (125 atoms): 287 s on 16 vCPUs (AMD EPYC).", "optB88-vdW single points on 5 structures in the DFT code, with a search for lower electronic states (125 atoms): 317 s on 16 vCPUs (AMD EPYC).", "HSE06-D3(BJ) single points on 5 structures in the DFT code, with a search for lower electronic states (125 atoms): 58 s on one H200.", "ωB97M-V single points on 5 structures in the DFT code, with a search for lower electronic states (125 atoms): 115 s on one H200.", "r²SCAN+rVV10 force constants by finite differences in the DFT code, 12 runs (111 to 125 atoms): 99 to 1,714 s each on 16 vCPUs (AMD EPYC, Intel Xeon).", "r²SCAN+rVV10 force constants by finite differences in the DFT code, 2 runs (2 to 14 atoms): 57 to 630 s each on 8 vCPUs (AMD EPYC).", "HSE06-D3(BJ) single point, with a search for lower electronic states (125 atoms): 194 s on 16 vCPUs (AMD EPYC).", "ωB97M-V single point, with a search for lower electronic states (125 atoms): 485 s on 16 vCPUs (AMD EPYC)."]}